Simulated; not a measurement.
{"formula": "Sr6As3N", "space_group": "P2_1/c", "property": "orbital make-up of the electronic states", "method": {"name": "r²SCAN+rVV10, with Löwdin's projections of the states", "program": "our DFT code", "known_error": "In our tests on 61 crystals, our DFT code and VASP agreed within 0.05 eV on a centre and 1 point on a share nine times in ten, but another choice of orbitals often changes a share by 10 to 60% of itself, and typically moves a centre by 0.1 eV, or by 0.3 for an early metal's d and 0.7 for a metal's p."}, "notes": ["Our DFT code projects the states on free atoms' orbitals, made orthogonal by Löwdin's method, and our own script averages over energy, so counts and shares are approximate.", "A shell's centre is the mean energy of the middle 80% of its filled states, over all its element's atoms, and its marks are the means around their 10% and 90% points. Its count includes its share of the bonds, so a formally empty shell has one too.", "What a shell has below the lowest energy that is counted, as in the 2s bands of N, O and F, is left out, so its count can be short.", "Energies are from the valence-band top, and states are counted down to −12 eV, or −17 for As 4s. A shell may have gaps between its marks, so its centre is a mean and needn't be a level. Weight in a distant band can pull a mark far out, and the centre too.", "The shares of the highest filled and the lowest empty state are means over any states that are degenerate with them. Those within 0.3 eV can differ, since a flatter band nearby can outweigh that state.", "The empty d shell of Sr is projected on for the shares, and not for the counts.", "The d shell of Sr is wide enough to take in part of the neighbours' states, so its weight in the filled states can be too high."], "caution": "Some of these results are doubtful; see the notes after them.", "values": {"filled_shells": {"As 4s": {"electrons_per_atom": 1.8, "centre_eV": -9.05, "lower_mark_eV": -9.2, "upper_mark_eV": -8.8}, "As 4p": {"electrons_per_atom": 4.9, "centre_eV": -0.98, "lower_mark_eV": -1.9, "upper_mark_eV": -0.2}, "N 2p": {"electrons_per_atom": 4.9, "centre_eV": -0.9, "lower_mark_eV": -1.7, "upper_mark_eV": -0.4}}, "shares_within_0.3_eV_of_the_valence_band_top_percent": {"As 4p": 63, "Sr 4d": 21, "N 2p": 12, "the rest": 4}, "shares_within_0.3_eV_of_the_conduction_band_bottom_percent": {"Sr 4d": 26, "As 4s": 16, "As 4p": 9, "N 2p": 1, "the rest": 48}, "shares_of_the_highest_filled_state_percent": {"As 4p": 63, "Sr 4d": 19, "N 2p": 15, "the rest": 3}, "shares_of_the_lowest_empty_state_percent": {"As 4s": 21, "Sr 4d": 19, "As 4p": 4, "the rest": 57}}, "structure": {"cell": {"a": 7.351, "b": 7.825, "c": 12.866, "beta": 124.93}, "sites": [["Sr", "4e", 0.1516, 0.1761, 0.4422], ["Sr", "4e", 0.2633, 0.7091, 0.4349], ["Sr", "4e", 0.389, 0.0546, 0.2685], ["As", "2a", 0, 0, 0], ["As", "4e", 0.2268, 0.0718, 0.7487], ["N", "2d", 0.5, 0, 0.5]], "relaxed_in": "r²SCAN+rVV10", "starting_structure": "a calculated one from the Alexandria database"}, "ground_state": {"method": "r²SCAN+rVV10", "program": "our DFT code", "energy_above_hull_meV_per_atom": 64, "magnetic_order": "none"}, "notes_on_the_results": {"notes": ["The rest of the states lies in shells that aren't named, such as most elements' outer s, or in no orbital, as between the atoms. At the conduction-band bottom it is so large that the named shells are a poor description. Most metals' empty p shells aren't projected on, so their neighbours' counts and shares take in part of that weight.", "The remaining notes are on the crystal's structure and ground state.", "At its size, the gap in r²SCAN+rVV10 is typically 20 to 40% too narrow, by our tests, and can be under half the real one."]}, "run_times": {"this_property": ["Our DFT code, r²SCAN+rVV10 single point with density of states, 2 runs (20 atoms, 48 k-points, 336-point k-mesh for the density of states): 70 s to 1.8 min each on 16 vCPUs (AMD EPYC).", "Of these, the runs added for the analysis of the shells (methods run: r²SCAN+rVV10) used 19 vCPU-minutes.", "Of these, the runs added for the analysis of the band edges (methods run: r²SCAN+rVV10) used 29 vCPU-minutes.", "A calculation may also rest on runs that weren't added for it."]}}